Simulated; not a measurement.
{"formula": "ZrOF2", "space_group": "Pnna", "property": "electric field gradients and quadrupole couplings", "method": {"name": "r²SCAN", "program": "dft", "known_error": "In our tests on 74 crystals, 83 quadrupole couplings of various elements lay typically 10% from the measured ones, and within 25% four times in five, though small ones can be far off."}, "notes": ["The gradients are for atoms at rest. Vzz is the tensor's principal value of largest size. A coupling is the size of eQVzz/h, for the isotope's tabulated quadrupole moment Q (Stone, IAEA, INDC(NDS)-0833, 2021).", "The remaining notes are on the crystal's structure and ground state.", "The gap of a halide in r²SCAN is typically 25 to 35% too narrow, by our tests."], "caution": "Some of these results are doubtful; see the notes after them.", "structure": {"cell": {"a": 5.49, "b": 5.653, "c": 9.247}, "sites": [["Zr", "4c", 0.25, 0, 0.1181], ["O", "4d", 0.1539, 0.25, 0.25], ["F", "8e", 0.0732, 0.173, 0.9324]], "relaxed_in": "r²SCAN", "starting_structure": "a calculated one from the Alexandria database"}, "values": {"sites": {"Zr": {"Vzz_1e21_V_per_m2": 6.37, "asymmetry": 0.74, "isotope": "91Zr", "quadrupole_coupling_size_MHz": 27.1, "highest_NQR_line_MHz": 7.49}, "O": {"Vzz_1e21_V_per_m2": 1.2, "asymmetry": 0.82, "Vzz_axis": "along a", "isotope": "17O", "quadrupole_coupling_size_MHz": 0.743, "highest_NQR_line_MHz": 0.202}, "F": {"Vzz_1e21_V_per_m2": 4.04, "asymmetry": 0.43}}}, "ground_state": {"method": "r²SCAN", "program": "dft", "energy_above_hull_meV_per_atom": 123, "magnetic_order": "none"}, "notes_on_the_results": {"notes": ["By Löwdin's projections, O's p orbital along the axis of Vzz holds 1.64 electrons, and the two across it 1.64 each on average. These counts move charge from anions to cations, so they compare only between sites with like neighbours, and to about 0.03 electron. In our tests an imbalance of under 0.2 electron followed the gradient poorly.", "Where the asymmetry is near 1, Vzz's sign and axis say little.", "The remaining notes are on the crystal's structure and ground state.", "Another structure of this formula, one from OQMD in space group Pca2_1, lies 78 meV per atom below the crystal."]}, "run_times": {"this_property": ["r²SCAN single point with electric field gradients (16 atoms, 150 k-points): 13 s on 4 vCPUs (AMD EPYC).", "r²SCAN single point (16 atoms, 150 k-points): 21 s on 4 vCPUs (AMD EPYC).", "Together these used 2.3 vCPU-minutes."]}}